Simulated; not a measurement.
{"material": "amorphous SiO₂/largely crystalline HfO₂ with an oxide layer of 50% Ta and 50% Tl", "family": "dipole layers between amorphous silica and largely crystalline hafnia", "design": {"dopant": "Tl", "codopant": "Ta", "share": 50}, "added_cations_1e14_per_cm2": {"Ta": 3.63, "Tl": 3.63}, "method": "Learned potentials made this structure. NEP89 quenched the two films, and PET-MAD relaxed them, and then, with every mass set to 25 u, melted the middle of the stack at 5000 K, held it at 3200 K for 4.5 ps, cooled it to 1400 K in 9 ps and then to 100 K, and relaxed it. r²SCAN at 500 eV (PAW, Γ point, dipole correction) then relaxed it for up to 12 steps, towards 0.12 eV/Å. Atoms tagged 0 stayed where the potentials put them, and those tagged 2 moved as one body. The undoped stacks' and crystalline oxides' values were calculated beforehand in the DFT code, with the same PAW files. A threshold shift is the vacuum step of a blank, which is the same stack with a layer of HfO₂, less this stack's.", "check_against_measurements": "This method missed its check: for six elements, differences between mean shifts were 0.32 V off, where 0.25 was allowed and predicting no change gives 0.44. That supports a large change's direction, and not its size. The other quantities are unchecked. No measured shift was compared for Tl.", "limits": "There is no silicon channel, gate metal or fixed charge, and the layer was put at the interface by hand. The potentials have no explicit long-range electrostatics. PET-MAD's energies favour large dipoles more than r²SCAN's do, so it probably exaggerates differences between layers. The slab's free faces can set its gap. The melt's height is fixed by an assumed volume for each oxide, which the added thickness mostly repeats.", "note": "This is one small glass. Its step scatters from glass to glass by 0.6 to 1.2 V, depending on the layer, so only the mean of many is a prediction. A state's shares are as the DFT code divides it among the atoms, and another division would give other shares.", "zero_of_the_shifts": "The blank only adds HfO₂ to HfO₂, which should shift nothing, yet its vacuum step lies 0.26 ± 0.05 V from that of the stack with no layer, for an unknown cause. So the zero of these shifts is unsure by about that much, and those from the blank were mostly more negative than the measured ones.", "threshold_shift_of_all_cells_V": {"mean": -0.627, "standard_error": 0.073, "cells": 128, "mean_from_the_stack_with_no_layer": -0.362}, "r2SCAN": {"vacuum_step_hafnia_less_silica_eV": -1.207, "slab_gap_eV": 3.944, "highest_filled_state_shares": {"O": 0.79, "Si": 0.0, "Hf": 0.02, "Tl": 0.17, "Ta": 0.01}, "lowest_empty_state_shares": {"O": 0.36, "Si": 0.01, "Hf": 0.12, "Tl": 0.04, "Ta": 0.48}, "threshold_shift_V": -0.688, "largest_force_left_eV_per_angstrom": 0.055, "dopants": {"Ta": {"effective_coordination_number": 4.87, "oxygen_bond_angstrom": 1.94, "share_of_its_oxygens_on_Si": 0.28, "share_of_its_oxygens_on_Hf": 0.5}, "Tl": {"effective_coordination_number": 5.54, "oxygen_bond_angstrom": 2.802, "share_of_its_oxygens_on_Si": 0.43, "share_of_its_oxygens_on_Hf": 0.52}}, "Si_O_Si_bridges": 44, "oxygens_on_one_Si": 8, "O_O_bonds": 0}, "structure_from_the_learned_potentials": {"cell_angstrom": [10.5, 10.5, 30.0], "elements": "O O O O Si Si O Si Si Si Si O O Si O O O O Si O O O Si O O O Si Si O Si Si Si Si O O O O Si O O O Si O Si O O O O Si O O O O O O Si Si O Si O O O O O Si O O O O Si O O Hf O O O O O O O O O O O O O O Hf O Hf O Hf O O Hf O O O O O Hf Hf O Hf O O O O O Hf O Hf Hf Hf O Hf O Hf O Hf O O O O O O Hf Hf Hf O Hf O O O Hf Hf Hf O O O O Hf Hf O Tl O O Ta O O Ta O O O Tl O Ta Tl Ta O O Tl O O", "tags": "11100110101111110100100100100100010101110111101110000011010011101010010111211112112221122211221212112121222222211222121212121112221211212112111211111111111111111111", "positions_angstrom": [[1.192, 2.918, 10.528], [0.466, 5.757, 13.715], [5.55, 4.362, 18.896], [1.158, 9.436, 7.573], [10.282, 9.322, 8.38], [6.923, 6.136, 12.649], [5.036, 1.463, 15.546], [3.871, 9.848, 6.888], [0.258, 4.237, 14.289], [7.702, 5.45, 6.839], [3.789, 0.226, 9.759], [4.127, 6.667, 11.323], [1.378, 5.568, 11.28], [8.394, 7.851, 15.945], [3.935, 8.541, 13.055], [9.942, 3.499, 13.001], [6.388, 6.367, 6.64], [0.377, 0.441, 11.854], [8.786, 3.986, 9.232], [4.925, 8.612, 6.718], [10.256, 4.644, 9.326], [4.45, 1.598, 9.209], [5.206, 7.167, 7.401], [8.867, 9.62, 12.397], [5.641, 7.363, 8.966], [8.546, 9.056, 5.8], [4.106, 6.897, 12.966], [4.771, 2.083, 7.696], [7.656, 3.997, 6.105], [1.167, 4.496, 10.068], [1.164, 9.407, 5.962], [3.706, 4.853, 8.296], [9.131, 0.048, 6.203], [4.836, 4.936, 9.471], [3.899, 6.18, 7.36], [8.364, 3.531, 10.737], [9.299, 10.493, 7.832], [8.848, 4.299, 12.098], [6.342, 9.542, 12.846], [5.582, 6.429, 13.466], [9.624, 7.906, 7.919], [10.266, 9.44, 11.585], [1.945, 6.027, 16.644], [7.742, 8.908, 13.32], [4.688, 9.938, 10.851], [0.422, 7.996, 5.554], [2.4, 0.612, 10.442], [6.643, 6.148, 11.052], [5.288, 6.322, 10.2], [3.931, 3.467, 7.464], [6.352, 2.299, 7.564], [4.395, 0.877, 6.653], [0.125, 0.099, 5.496], [2.744, 9.601, 5.703], [7.848, 9.072, 14.942], [1.488, 1.547, 11.366], [9.46, 7.758, 6.283], [0.414, 8.008, 12.127], [7.792, 2.586, 6.91], [8.871, 6.288, 6.063], [9.408, 5.764, 11.652], [7.543, 4.674, 13.009], [7.908, 7.338, 13.038], [8.246, 1.367, 5.92], [4.789, 9.809, 12.469], [8.867, 2.793, 8.121], [2.154, 2.053, 12.725], [2.251, 5.004, 8.995], [7.91, 5.144, 8.445], [0.315, 6.367, 12.226], [3.472, 9.816, 8.476], [10.29, 9.32, 9.98], [1.616, 3.036, 18.79], [0.576, 7.729, 18.832], [1.53, 9.788, 24.501], [0.321, 2.71, 20.295], [0.566, 6.344, 20.926], [0.439, 4.858, 18.817], [5.877, 7.145, 19.054], [6.773, 6.29, 24.504], [5.63, 9.886, 20.211], [3.182, 3.236, 16.965], [1.845, 8.038, 22.684], [9.588, 9.793, 24.452], [9.584, 6.297, 24.459], [9.04, 8.245, 17.399], [0.415, 10.141, 19.757], [5.625, 1.04, 24.073], [4.375, 4.547, 22.491], [8.217, 6.293, 22.982], [8.53, 1.573, 18.606], [4.626, 8.166, 20.308], [4.375, 1.04, 22.486], [7.1, 4.542, 22.688], [7.014, 2.922, 19.182], [7.099, 1.041, 22.688], [8.095, 4.736, 18.991], [4.331, 6.3, 24.449], [3.51, 6.263, 20.877], [3.125, 7.904, 18.945], [5.629, 4.542, 24.076], [2.081, 9.648, 18.665], [7.099, 8.042, 22.691], [4.354, 4.281, 20.454], [1.848, 1.04, 22.684], [9.627, 1.041, 22.498], [9.587, 2.791, 24.453], [6.774, 9.792, 24.504], [1.845, 4.544, 22.678], [2.963, 9.789, 22.968], [4.332, 9.792, 24.441], [9.606, 1.055, 20.304], [0.492, 7.469, 16.792], [0.382, 1.04, 24.079], [9.626, 4.544, 22.499], [5.624, 8.041, 24.077], [5.368, 1.632, 18.459], [0.383, 4.54, 24.08], [8.811, 1.332, 15.607], [0.38, 8.039, 24.082], [0.333, 2.355, 17.456], [1.529, 6.286, 24.502], [8.592, 9.725, 20.827], [1.53, 2.793, 24.495], [3.858, 10.068, 17.53], [3.11, 2.736, 20.845], [4.406, 1.01, 20.323], [2.965, 6.291, 22.971], [8.215, 9.792, 22.98], [4.332, 2.792, 24.44], [9.614, 4.676, 20.34], [6.773, 2.791, 24.5], [8.357, 2.862, 20.845], [3.141, 9.785, 20.743], [8.217, 2.791, 22.979], [9.744, 8.035, 20.439], [2.964, 2.793, 22.966], [5.667, 2.634, 20.736], [2.675, 1.224, 18.836], [9.627, 8.038, 22.498], [7.331, 3.397, 17.071], [1.909, 6.256, 19.472], [6.505, 5.738, 17.803], [4.374, 8.04, 22.488], [6.962, 9.873, 18.006], [9.727, 4.085, 15.541], [3.188, 6.202, 14.093], [4.015, 1.409, 17.073], [2.922, 4.578, 19.082], [8.532, 6.491, 20.803], [3.358, 2.021, 14.188], [4.327, 0.691, 13.142], [7.229, 6.787, 16.231], [4.219, 3.676, 14.406], [6.967, 1.979, 13.986], [2.531, 1.103, 15.56], [3.266, 4.887, 15.714], [0.31, 10.475, 14.815], [9.088, 2.689, 16.739], [4.775, 5.539, 16.575], [1.418, 9.157, 16.797], [4.506, 8.264, 15.946], [1.718, 3.697, 14.723], [9.769, 7.36, 15.236]]}, "structure_after_r2SCAN": {"cell_angstrom": [10.5, 10.5, 30.0], "elements": "O O O O Si Si O Si Si Si Si O O Si O O O O Si O O O Si O O O Si Si O Si Si Si Si O O O O Si O O O Si O Si O O O O Si O O O O O O Si Si O Si O O O O O Si O O O O Si O O Hf O O O O O O O O O O O O O O Hf O Hf O Hf O O Hf O O O O O Hf Hf O Hf O O O O O Hf O Hf Hf Hf O Hf O Hf O Hf O O O O O O Hf Hf Hf O Hf O O O Hf Hf Hf O O O O Hf Hf O Tl O O Ta O O Ta O O O Tl O Ta Tl Ta O O Tl O O", "tags": "11100110101111110100100100100100010101110111101110000011010011101010010111211112112221122211221212112121222222211222121212121112221211212112111211111111111111111111", "positions_angstrom": [[1.206, 2.966, 10.523], [0.425, 5.99, 13.676], [5.594, 4.872, 18.889], [1.158, 9.436, 7.573], [10.282, 9.322, 8.38], [6.911, 6.279, 12.669], [5.106, 1.85, 15.517], [3.871, 9.848, 6.888], [0.264, 4.48, 14.257], [7.702, 5.45, 6.839], [3.779, 0.242, 9.752], [4.112, 6.8, 11.297], [1.356, 5.636, 11.255], [8.502, 8.191, 15.884], [3.952, 8.732, 13.033], [9.972, 3.686, 12.987], [6.388, 6.367, 6.64], [0.399, 0.536, 11.858], [8.786, 3.986, 9.232], [4.925, 8.612, 6.718], [10.252, 4.651, 9.312], [4.45, 1.598, 9.209], [5.206, 7.167, 7.401], [8.879, 9.729, 12.313], [5.641, 7.363, 8.966], [8.546, 9.056, 5.8], [4.106, 7.093, 12.922], [4.771, 2.083, 7.696], [7.656, 3.997, 6.105], [1.16, 4.538, 10.066], [1.164, 9.407, 5.962], [3.706, 4.853, 8.296], [9.131, 0.048, 6.203], [4.811, 4.964, 9.501], [3.899, 6.18, 7.36], [8.363, 3.614, 10.76], [9.299, 10.493, 7.832], [8.849, 4.452, 12.086], [6.369, 9.708, 12.808], [5.56, 6.602, 13.456], [9.624, 7.906, 7.919], [10.295, 9.546, 11.558], [2.009, 6.424, 16.566], [7.764, 9.072, 13.272], [4.718, 10.02, 10.842], [0.422, 7.996, 5.554], [2.411, 0.65, 10.458], [6.619, 6.216, 11.075], [5.27, 6.363, 10.211], [3.931, 3.467, 7.464], [6.352, 2.299, 7.564], [4.395, 0.877, 6.653], [0.125, 0.099, 5.496], [2.744, 9.601, 5.703], [7.904, 9.366, 14.868], [1.523, 1.622, 11.374], [9.46, 7.758, 6.283], [0.461, 8.129, 12.073], [7.792, 2.586, 6.91], [8.871, 6.288, 6.063], [9.391, 5.908, 11.591], [7.566, 4.83, 13.027], [7.894, 7.488, 13.052], [8.246, 1.367, 5.92], [4.819, 9.988, 12.459], [8.867, 2.793, 8.121], [2.177, 2.166, 12.725], [2.251, 5.004, 8.995], [7.91, 5.144, 8.445], [0.309, 6.502, 12.159], [3.472, 9.816, 8.476], [10.318, 9.401, 9.963], [1.653, 3.538, 18.715], [0.662, 8.278, 18.819], [1.607, 10.318, 24.459], [0.374, 3.244, 20.234], [0.618, 6.859, 20.9], [0.484, 5.403, 18.759], [5.916, 7.638, 18.93], [6.849, 6.82, 24.462], [5.687, 10.39, 20.175], [3.215, 3.664, 16.944], [1.921, 8.568, 22.642], [9.664, 10.323, 24.409], [9.661, 6.827, 24.416], [9.092, 8.614, 17.353], [0.47, 10.71, 19.672], [5.702, 1.57, 24.03], [4.452, 5.077, 22.449], [8.294, 6.823, 22.94], [8.516, 2.043, 18.608], [4.704, 8.661, 20.234], [4.451, 1.57, 22.444], [7.177, 5.072, 22.646], [7.053, 3.437, 19.194], [7.176, 1.571, 22.646], [8.15, 5.242, 18.961], [4.407, 6.83, 24.407], [3.575, 6.784, 20.836], [3.193, 8.386, 18.897], [5.705, 5.072, 24.034], [2.135, 10.133, 18.625], [7.175, 8.572, 22.648], [4.383, 4.789, 20.416], [1.924, 1.57, 22.642], [9.704, 1.572, 22.456], [9.663, 3.321, 24.411], [6.85, 10.322, 24.462], [1.922, 5.074, 22.636], [3.039, 10.319, 22.926], [4.408, 10.323, 24.399], [9.665, 1.575, 20.274], [0.584, 7.884, 16.782], [0.459, 1.57, 24.037], [9.703, 5.074, 22.457], [5.701, 8.571, 24.034], [5.43, 2.136, 18.44], [0.46, 5.071, 24.038], [8.719, 1.699, 15.683], [0.457, 8.569, 24.04], [0.314, 2.829, 17.445], [1.606, 6.816, 24.46], [8.669, 10.247, 20.79], [1.606, 3.324, 24.453], [3.963, 10.531, 17.581], [3.16, 3.237, 20.8], [4.465, 1.507, 20.287], [3.042, 6.822, 22.929], [8.292, 10.322, 22.938], [4.409, 3.322, 24.398], [9.672, 5.186, 20.288], [6.85, 3.321, 24.458], [8.421, 3.396, 20.818], [3.194, 10.29, 20.678], [8.294, 3.321, 22.936], [9.792, 8.544, 20.4], [3.041, 3.323, 22.924], [5.712, 3.147, 20.725], [2.715, 1.726, 18.767], [9.704, 8.568, 22.456], [7.337, 3.915, 17.074], [1.967, 6.768, 19.462], [6.549, 6.165, 17.709], [4.451, 8.57, 22.446], [7.049, 10.34, 17.931], [9.704, 4.42, 15.484], [3.132, 6.448, 14.018], [4.09, 1.86, 17.062], [2.957, 5.085, 19.046], [8.583, 7.018, 20.758], [3.432, 2.284, 14.15], [4.39, 0.877, 13.14], [7.374, 7.08, 16.119], [4.208, 3.975, 14.317], [7.025, 2.107, 13.872], [2.614, 1.474, 15.585], [3.288, 5.239, 15.646], [0.302, 10.938, 14.833], [9.048, 3.105, 16.742], [4.817, 5.916, 16.458], [1.545, 9.554, 16.731], [4.438, 8.684, 15.962], [1.72, 3.962, 14.701], [9.918, 7.792, 15.193]]}, "run_times": ["melt and quench of 2 cells with the learned potential PET-MAD, 64 runs (164 atoms): 2,117 to 5,622 s each on 4 vCPUs (AMD EPYC, Intel Xeon).", "r²SCAN relaxation, 128 runs (164 atoms): 115 to 777 s each on 16 vCPUs (AMD EPYC, Intel Xeon).", "HSE06 single point, 4 runs (164 atoms): 643 to 810 s each on 16 vCPUs (AMD EPYC)."]}